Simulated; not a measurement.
{"formula": "K4Nb6O17", "space_group": "Pna2_1", "property": "a calculation that gave no result", "of": "relaxed structure and ground state", "method": {"name": "r²SCAN", "program": "ABINIT 10.8.3", "in_general": "The crystal is relaxed with density functional theory in ABINIT, a plane-wave PAW code, using r²SCAN, a meta-GGA functional, with spin. DFT starts from a learned potential's guess (PET-MAD or PET-OMat) where that lies near the starting structure, and from the starting structure too where the guess goes far. A few collinear magnetic orders are tried wherever a moment survives, and the relaxation keeps the starting symmetry unless such an order lowers it. All this is at 0 K, for perfectly ordered crystals, without zero-point energy, spin–orbit coupling, a Hubbard U or long-range dispersion forces. ABINIT's PAW files are the JTH set, which was made with PBE."}, "notes": ["Its times may leave out other runs that it had begun."], "structure": {"relaxed_in": null, "starting_structure": "a measured one from the Crystallography Open Database", "before_relaxation": {"space_group": "Pna2_1", "cell": {"a": 33.21, "b": 6.46, "c": 7.83}, "sites": [["K", "4a", 0.0214, 0.2052, 0], ["K", "4a", 0.0819, 0.6661, 0.0043], ["K", "4a", 0.2177, 0.3547, 0.0033], ["K", "4a", 0.2209, 0.3489, 0.5058], ["Nb", "4a", 0.0499, 0.3198, 0.4928], ["Nb", "4a", 0.0954, 0.8631, 0.4925], ["Nb", "4a", 0.1252, 0.2442, 0.7553], ["Nb", "4a", 0.1272, 0.2325, 0.2395], ["Nb", "4a", 0.1741, 0.7941, 0.2464], ["Nb", "4a", 0.1741, 0.7983, 0.7542], ["O", "4a", 0.004, 0.6252, 0.9784], ["O", "4a", 0.0426, 0.017, 0.5188], ["O", "4a", 0.0683, 0.29, 0.24], ["O", "4a", 0.068, 0.3289, 0.7314], ["O", "4a", 0.0737, 0.6126, 0.4762], ["O", "4a", 0.1026, 0.9271, 0.2657], ["O", "4a", 0.1099, 0.9082, 0.7353], ["O", "4a", 0.1169, 0.2186, 0.9975], ["O", "4a", 0.1209, 0.1888, 0.4943], ["O", "4a", 0.1445, 0.5024, 0.7411], ["O", "4a", 0.1536, 0.4838, 0.2353], ["O", "4a", 0.1561, 0.777, 0.5152], ["O", "4a", 0.1676, 0.7673, 0.0042], ["O", "4a", 0.1783, 0.0952, 0.7489], ["O", "4a", 0.1902, 0.0843, 0.2451], ["O", "4a", 0.2219, 0.7217, 0.7111], ["O", "4a", 0.2279, 0.7214, 0.268]]}}, "notes_on_the_results": {"notes": ["The electrons did not reach self-consistency."]}, "run_times": {"this_calculation": ["The learned potential PET-MAD, first guess at the structure, which DFT may not use (108 atoms): 39 s on 4 vCPUs (AMD EPYC).", "ABINIT, r²SCAN single point (108 atoms, 9 k-points, spin-polarised, light settings): 98 min on 32 vCPUs (Intel Xeon).", "ABINIT, r²SCAN single point (108 atoms, 9 k-points, spin-polarised, light settings): 2.3 h on 16 vCPUs (Intel Xeon).", "The learned potential PET-OMat, finite-difference Hessian to precondition DFT's relaxation, 2 runs (108 atoms): 45 to 53 s each on 4 vCPUs.", "ABINIT, r²SCAN relaxation, with its SCF unconverged, 3 runs (108 atoms): from 1.9 h (6 k-points) to 4.1 h (9 k-points) on 32 vCPUs, summing to 8.8 h.", "ABINIT, r²SCAN relaxation, with its SCF unconverged (108 atoms, 9 k-points): 4.9 h on 16 vCPUs (Intel Xeon).", "ABINIT, check of an input that wasn't run, unfinished, 2 runs: 2 s each on 16 vCPUs (Intel Xeon).", "Together these used 451 vCPU-hours."]}}